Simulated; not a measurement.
{"formula": "KBa2LaS4", "space_group": "P2/m", "property": "spin–orbit splittings at the band edges", "method": {"name": "r²SCAN with spin–orbit coupling", "program": "dft", "known_error": "In our tests on 11 semiconductors with no atom heavier than tellurium, r²SCAN's split-off energies were typically 5% under the measured ones (in Carrier and Wei, arXiv:cond-mat/0403409), while its gaps are usually too narrow, and its spin splittings have had only one test against measurement (Sakano et al., arXiv:1205.3005)."}, "notes": ["The bands, and so the gap, were made self-consistent with spin–orbit coupling, with no atom moved.", "The crystal has an inversion, which with time reversal keeps every level twofold, so no band's spins are split.", "The remaining notes are on the crystal's structure and ground state.", "The gap in r²SCAN+rVV10 is typically 20 to 30% too narrow, by our tests."], "structure": {"cell": {"a": 7.572, "b": 4.409, "c": 7.628, "beta": 108.71}, "sites": [["K", "1a", 0, 0, 0], ["Ba", "1e", 0.5, 0.5, 0], ["Ba", "1g", 0.5, 0, 0.5], ["La", "1f", 0, 0.5, 0.5], ["S", "2m", 0.2306, 0, 0.7302], ["S", "2n", 0.2405, 0.5, 0.2699]], "relaxed_in": "r²SCAN+rVV10", "starting_structure": "a calculated one from the Alexandria database"}, "values": {"r²SCAN_gap_without_the_coupling_eV": 1.85, "r²SCAN_gap_with_the_coupling_eV": 1.83, "valence_top_at": "Γ", "conduction_bottom_at": "Γ", "valence_spin_splitting_meV": 0, "valence_spin_splitting_coefficient_α_eV_Å": 0, "conduction_spin_splitting_meV": 0, "conduction_spin_splitting_coefficient_α_eV_Å": 0}, "ground_state": {"method": "r²SCAN+rVV10", "program": "dft", "energy_above_hull_meV_per_atom": 63, "magnetic_order": "none"}, "notes_on_the_results": {"notes": ["Without the coupling, neither edge is a threefold level that lies clear of the other bands, so no split-off energy is given."]}, "run_times": {"this_property": ["r²SCAN single point, 2 runs (8 atoms): 6 s (36 k-points) and 20 s (144 k-points) on 4 vCPUs (Intel Xeon).", "r²SCAN single point with band energies, 2 runs (8 atoms, 36 k-points): 11 s (bands at 12 k-points) and 22 s (bands at 108 k-points) on 4 vCPUs (Intel Xeon).", "r²SCAN+SOC single point with band energies (8 atoms, 36 k-points, with a search for the band edges over many further k-points): 11 s on 16 vCPUs (Intel Xeon).", "Together these used 6.9 vCPU-minutes."]}}